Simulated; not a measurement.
{"formula": "Te", "space_group": "P3_121", "property": "point defect", "of": {"defect": "Se on Te's site"}, "method": {"name": "HSE06 supercell at one k-point, with the atoms relaxed from where r²SCAN+rVV10 left them after a search in PBEsol, and corrected for its size, with r²SCAN+rVV10's changes of energy in a larger supercell of 117 atoms", "program": "VASP 6.6.1, with our DFT code for the band gap and the permittivities, our DFT code for the step to the valence-band top and the gap's change on relaxing, and pydefect 0.10.1 for the correction", "known_error": "This sort of defect wasn't checked systematically, but donors' levels deeper than 0.1 eV were 0.3 eV from measured ones on average, and anion vacancies' 0.5 eV; those tests had no larger supercell and no relaxation in the hybrid. Any check of this hybrid's levels against measurement, here or in the notes, used r²SCAN's step from the supercell's highest filled level to the valence-band top. None was repeated with the hybrid's own step, which is used here. That step is calculated in our DFT code, and is taken to be the same in VASP."}, "notes": ["Only the nearest neighbours are listed, so longer bonds may be left out.", "The remaining notes are on the crystal's structure and ground state.", "The ground state's two gaps alone don't show whether spin–orbit coupling has inverted the bands.", "With spin–orbit coupling a gap in r²SCAN+rVV10 is usually too narrow, unless the bands are inverted, so it needn't be nearer the real one than the gap without."], "caution": "Some of these results are doubtful; see the notes after them.", "structure": {"cell": {"a": 4.466, "c": 5.949}, "sites": [["Te", "3a", 0.2649, 0, "1/3"]], "relaxed_in": "r²SCAN+rVV10", "starting_structure": "a measured one from the Crystallography Open Database"}, "values": {"host_band_gap_eV": 0.6, "stable_charges": [0], "transition_levels": []}, "ground_state": {"method": "r²SCAN+rVV10", "program": "our DFT code", "energy_above_hull_meV_per_atom": 0, "magnetic_order": "none"}, "notes_on_the_results": {"notes": ["Charges from +2 to −2 were calculated, in a supercell of 54 atoms whose images lie 13.4 Å apart. There, at one mean-value k-point, away from Γ, VASP relaxed 17 defect structures with PBEsol, and then, with r²SCAN+rVV10, the best at each charge that the defect held. A relaxation stops, often at its first step in the second functional, once it is predicted to gain under 4 meV more in the first or 8 meV in the second, and that gain is counted. One that runs out of steps may have up to 50 meV left. The size correction (after Kumagai and Oba) uses a static permittivity of 38 to 54 by axis. Across a direct gap of only 0.34 eV that permittivity may be too large, and so the correction too small.", "VASP then relaxed the perfect cell and two of the defect's structures in HSE06, on the same lattice but without dispersion forces. The perfect cell's atoms moved by up to 0.04 Å, which gained 0.27 eV, and the defect's structures were given the same moves beforehand. The valence-band top is the perfect cell's highest level, moved by HSE06's own step from its k-point to the true top, and the gap of 0.6 eV is HSE06's by our DFT code. These values leave out spin–orbit coupling, which narrows the ground state's gap by 0.18 eV. The step from the perfect cell's highest filled level to the valence-band top is 0.35 eV, by two HSE06 runs in our DFT code: the relaxed perfect supercell at its one k-point, and the crystal's own cell on a k-mesh, with its atoms given that part of the supercell's moves which keeps the crystal's symmetry. Having only one k-point shifts that level, usually downwards through the exact exchange, and counting the step from it cancels that error.", "With r²SCAN+rVV10, VASP also relaxed the states that are stable or nearly so in a larger supercell, of 117 atoms whose images lie 17.2 Å apart, and corrected them likewise. That changed their energies by −0.04 eV at 0. HSE06 wasn't run in that cell, and its energies at those charges are given the same changes.", "The defect is neutral at every Fermi level, with no level found in the gap. No positive state was found to be stable in the gap. No negative state was found to be stable in the gap (though the crossing (0/−1) lies only 0.47 eV inside the conduction band).", "Counting from the valence-band top, the study from r²SCAN+rVV10's energies, in the same gap, has no level in the gap.", "At a charge of 0, it has 2 Te at 2.58 to 2.63 Å, where Te had 2 Te at 2.81 Å.", "The defect's own relaxation in HSE06 gained 0.01 eV at 0 and 0.03 eV at −1.", "The remaining notes are on the crystal's structure and ground state.", "Learned potentials relaxed some other structures of this formula and put them higher, and DFT didn't calculate them, so one may still be lower.", "In r²SCAN+rVV10, a gap as narrow as this crystal's is often half the real one, or less."]}, "run_times": {"this_property": ["Our DFT code, r²SCAN single point, 2 runs (3 atoms): 4 s (100 k-points) and 4 s (525 k-points) on 4 vCPUs.", "Our DFT code, r²SCAN single point with band energies, 5 runs (3 atoms): from 6 s (288 k-points, bands at 14 k-points) to 12 s (288 k-points, bands at 132 k-points) on 4 vCPUs, summing to 43 s.", "Our DFT code, HSE06 single point with band energies (3 atoms, 144 k-points, bands at 3 k-points): 27 s on 16 vCPUs (AMD EPYC).", "Our DFT code, r²SCAN DFPT Γ-point phonons, permittivity and Born charges with their ground state (3 atoms, 525 k-points, 972-point k-mesh for the density and further k-points of its own for the field's response): 2.9 min on 4 vCPUs (Intel Xeon Platinum 8259CL).", "pydefect, finite-size charge corrections, 18 runs: 2 to 3 s each on 4 vCPUs (AMD EPYC), summing to 37 s.", "Our DFT code, HSE06 single point of the perfect supercell for the step to the valence-band top (54 atoms, 1 k-point): 19 s on 16 vCPUs (Intel Xeon).", "Our DFT code, HSE06 single point with band edges, on the relaxed atoms, for the step to the valence-band top (3 atoms, 245 k-points): 10 s on 16 vCPUs (Intel Xeon).", "Our DFT code, HSE06 single point with band edges for the step to the valence-band top (3 atoms, 245 k-points): 51 s on 16 vCPUs (Intel Xeon).", "Its runs, timed or not, include those on the perfect crystal, and the semilocal search for the defect's structures."]}}